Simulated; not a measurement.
{"formula": "BaSrGa2Ge2", "space_group": "P6_3/mmc", "property": "relaxed structure and formation energy", "method": {"name": "r²SCAN", "program": "our DFT code", "known_error": "On alloys and other crystals with few anions or none in our tests, it missed measured formation enthalpies by 0.05 eV per atom and volumes by 1.5% on average. Its competing phases and elements may have used any of our builds. Put on one zero, their energies agreed within 0.13 meV per atom in nine of ten, but about one magnetic run in fifty ended in another state."}, "notes": ["A learned potential took the relaxation's first steps, and DFT finished it. No distortion of lower symmetry was looked for, except any that an order of spins or orbitals brings, so the crystal may be unstable against one.", "The hull is built from a list of measured and predicted phases of these elements, in the same method. Most of those were relaxed by a learned potential and then loosely by DFT, which in a few left the potential's cell as it was.", "The states at the Fermi level are averaged over about 0.1 eV."], "values": {"formation_energy_eV_per_atom": -0.64, "energy_above_hull_meV_per_atom": 3, "cohesive_energy_eV_per_atom": 3.52, "band_gap_eV": 0.0, "states_at_fermi_level_per_eV_per_atom": 0.47, "unenhanced_sommerfeld_coefficient_mJ_per_K2_per_mol_of_atoms": 1.12, "density_g_per_cm3": 5.36, "volume_Å3_per_atom": 26.32, "magnetic_order": "none", "dimensions_of_bonding": 3, "is_polar": false, "nearest_neighbours_Å": {"Ga–Ge": 2.53, "Sr–Ga": 3.23, "Ba–Ge": 3.42}, "neighbours": {"Ba": "6 Ge at 3.42 Å, 6 Ga at 3.80 Å and 6 Ba at 4.29 Å", "Sr": "6 Ga at 3.23 Å and 6 Ge at 3.58 Å", "Ga": "3 Ge at 2.53 Å, 3 Sr at 3.23 Å and 3 Ba at 3.80 Å", "Ge": "3 Ga at 2.53 Å, 3 Ba at 3.42 Å and 3 Sr at 3.58 Å"}, "lowest_mixture_of_other_formulas": [{"formula": "Sr2Ga3Ge", "space_group": "Fmmm", "share_of_atoms": 0.5, "formation_energy_eV_per_atom": -0.647, "structure_is_from": "OQMD"}, {"formula": "BaGe2", "space_group": "Pnma", "share_of_atoms": 0.25, "formation_energy_eV_per_atom": -0.631, "structure_is_from": "the Materials Project"}, {"formula": "BaGaGe", "space_group": "P6_3/mmc", "share_of_atoms": 0.25, "formation_energy_eV_per_atom": -0.647, "structure_is_from": "the Materials Project"}], "energy_above_that_mixture_meV_per_atom": 3}, "structure": {"cell": {"a": 4.294, "c": 19.78}, "sites": [["Ba", "2a", 0, 0, 0], ["Sr", "2b", 0, 0, 0.25], ["Ga", "4f", "1/3", "2/3", 0.1455], ["Ge", "4f", "1/3", "2/3", 0.6191]], "relaxed_in": "r²SCAN", "before_relaxation": {"source": "a calculated one from the Open Quantum Materials Database", "space_group": "P6_3/mmc", "cell": {"a": 4.346, "c": 19.558}, "sites": [["Ba", "2a", 0, 0, 0], ["Sr", "2b", 0, 0, 0.25], ["Ga", "4f", "1/3", "2/3", 0.1472], ["Ge", "4f", "1/3", "2/3", 0.6188]]}}, "repeats": [{"of": "relaxation and ground state", "report": ["VASP relaxed BaSrGa₂Ge₂ again in r²SCAN, from our DFT code's structure but with its own starting spins, with VASP's own PAW files and energies of the elements. Our DFT code's values are in brackets.", "It has space group P6_3/mmc, with a = 4.305 Å (4.294 Å), c = 19.673 Å (19.780 Å), and no atom shifted by more than 0.012 Å within the cell.", "Formation energy: −0.644 eV per atom (−0.640).", "Volume: 26.31 Å³ per atom (26.32).", "Gap: 0.00 eV (0.00)."], "run_times": {"this_calculation": ["The learned potential PET-OMat, finite-difference Hessian to precondition DFT's relaxation, 2 runs (12 atoms): 8 to 9 s each on 4 vCPUs."]}}], "notes_on_the_results": {"notes": ["The formation energy is relative to bcc Ba, fcc Sr (ferromagnetic in r²SCAN, unlike the real metal; the moments lower that metal by about 8 meV per Sr atom), α-Ga and diamond Ge.", "No moments survive from a start with parallel spins."]}, "run_times": {"relaxation_and_ground_state": ["The learned potential PET-MAD, first guess at the structure, which DFT may not use (12 atoms): 11 s on 4 vCPUs (AMD EPYC).", "Our DFT code, r²SCAN single point, 4 runs (12 atoms): from 15 s (128 k-points, light settings) to 31 s (128 k-points, spin-polarised, light settings) on 4 vCPUs (Intel Xeon), summing to 1.7 min.", "Our DFT code, r²SCAN relaxation, 2 runs (12 atoms): 7 s (162 k-points, 4 steps) and 9 s (432 k-points, 5 steps) on 16 vCPUs (AMD EPYC).", "Our DFT code, r²SCAN single point with band energies (12 atoms, 162 k-points, bands at 90 k-points): 11 s on 16 vCPUs (AMD EPYC).", "Together these used 15 vCPU-minutes."]}}